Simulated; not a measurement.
{"formula": "Bi2SeCl", "space_group": "R-3m", "property": "band gap", "method": {"name": "HSE06, without phonons or spin–orbit coupling, but for the values that name the coupling", "program": "dft", "known_error": "In our tests HSE06 closed several narrow gaps, of up to 0.3 eV, and an optical one of 0.75 eV. A zero can also be false where the real crystal has a lower symmetry."}, "notes": ["The calculation keeps the crystal's symmetry, so it could miss a gap that needs orbitals or charges to order, or atoms to pair."], "caution": "The crystal's structure or ground state is in some doubt; see the notes after the results.", "structure": {"cell": {"a": 4.183, "c": 50.245}, "sites": [["Bi", "6c", 0, 0, 0.0583], ["Bi", "6c", 0, 0, 0.1844], ["Se", "6c", 0, 0, 0.305], ["Cl", "6c", 0, 0, 0.4255]], "relaxed_in": "r²SCAN+rVV10", "starting_structure": "a calculated one, made by putting other elements into a structure from the Materials Project or the Crystallography Open Database and relaxing it with the learned potential PET-OMat"}, "values": {"band_gap_eV": 0.0, "band_gap_with_spin_orbit_eV": 0.0}, "ground_state": {"method": "r²SCAN+rVV10", "program": "dft", "energy_above_hull_meV_per_atom": 40, "band_gap_eV": 0.0, "band_gap_with_spin_orbit_eV": 0.0, "magnetic_order": "none"}, "notes_on_the_results": {"notes": ["The valence and conduction bands overlap, by at least 0.11 eV.", "When HSE06 is made self-consistent with spin–orbit coupling, any gap is still under 0.05 eV.", "The remaining notes are on the crystal's structure and ground state.", "The ground state's bands, in r²SCAN+rVV10, touch or overlap only slightly, and that functional can close a real gap."]}, "run_times": {"this_property": ["HSE06 single point with band energies (8 atoms, 100 k-points, bands at 8 k-points): 79 s on 16 vCPUs (Intel Xeon).", "HSE06+SOC single point with band energies (8 atoms, 100 k-points, bands at 3 k-points): 2.9 min on 32 vCPUs (AMD EPYC).", "Together these used 1.9 vCPU-hours."]}}